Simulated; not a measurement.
{"fragment": "CH3C(CH)CH2", "formula": "C4H6", "face": "Cu(111)", "about": "Part of a network of reactions for the thermal atomic layer deposition of Cu on itself. The slab was cut from the crystal at rev-vdW-DF2's lattice (a = 3.608 Å), and is 6.2 Å thick, with its lowest 50% of atoms held. In rev-vdW-DF2's tests of this slab with Cl, CO and an adatom, a finer k-mesh than the energies' moved an energy of adsorption by up to 0.02 eV (1.4%), a wider cell (where the site was the same) by 0.03 eV (2.2%), and more held layers by 0.04 eV (3.0%), where the percentages are of those energies' mean size.", "method": "Plane-wave PAW DFT. rev-vdW-DF2 made the structures and vibrations, from starts that learned potentials proposed, and r²SCAN+rVV10, optB88-vdW and RPBE are single points on those structures. optB88-vdW is close kin to rev-vdW-DF2, so their agreement shows little, and RPBE has no dispersion, so it binds large fragments too weakly. A star marks what is adsorbed. Each fragment is alone in its cell on a clean face, where a film that grows is crowded and rough. Energies are electronic, with no zero-point energy unless they say so. The slab is Cu64, with its lowest 32 atoms held, in a cell of 0.90 nm² by 22.5 Å, with a dipole correction. Its k-mesh is 2×2 shifted for structures and 4×4 shifted for energies, which are extrapolated from a Gaussian smearing of 0.2 eV. Each energy had a search for lower electronic states. rev-vdW-DF2's also tested for a magnet, and the other methods have spin only where it found one. Free molecules and solids were relaxed in rev-vdW-DF2 too, in cells and meshes of their own, and each method has one cutoff for them and the slab. Atoms count as bonded within 1.22 times the sum of their covalent radii plus 0.1 Å, and hollows of different stacking aren't told apart. Wavenumbers are with the slab held still, so by the reduced mass the stretch of a bond to one of its atoms is too low, by up to about half where that atom is much the lighter.", "search": "The learned potential PET-MAD relaxed 112 starts, which were made by docking it at random sites. It then tried 64 changes to the lowest. Another learned potential relaxed 144 more starts. DFT relaxed 5 of the proposed structures.", "known_errors": ["Against 9 binding energies of H, O and small molecules on Ru, Rh and Ir, derived from measurements, the mean absolute error was 0.33 eV (29% of the mean size) in rev-vdW-DF2, 0.49 (43%) in r²SCAN+rVV10, 0.33 (29%) in optB88-vdW and 0.29 (25%) in RPBE. In rev-vdW-DF2, all of them were too strong. RPBE's error is mostly that of NH₃ and two alkanes, which it binds too weakly or not at all. In rev-vdW-DF2, 7 differences between them of over 0.2 eV (0.61 on average) were 25% off, and 100% had the right sign. So rev-vdW-DF2 missed our pass mark (0.2 eV and 25%, with differences under 50% off and 85% right in sign). Trends between faces are barely tested. No measured case had a halogen, a precursor or a large ligand, or was on Mo or a compound.", "A random 75 early fragments were searched again, about three times as hard and from another seed. In rev-vdW-DF2 that found a state over 0.1 eV lower (3% of a mean formation energy) in 6 of them, by at most 0.8 eV. The larger ones among them had had about 50 to 65 starts on PET-MAD, where later ones have 112."], "formation_energy_eV": {"reaction": "4 CH4(g) → CH3C(CH)CH2* + 5 H2(g)", "rev-vdW-DF2": 4.23, "r²SCAN+rVV10": 4.3, "optB88-vdW": 4.26, "RPBE": 5.69, "range": "1.46 eV, 32% of their mean size (0.07 eV without RPBE)", "signs": "agree"}, "in_rev-vdW-DF2": {"bonded": "C to 3 Cu; C to 1 Cu (×2)", "bonds_to_the_slab_Å": {"C1–Cu(s)": [1.98, 2.19, 2.2], "C3–Cu(s)": [2.15], "C4–Cu(s)": [2.2]}, "own_bonds_Å": {"C1–C3": 1.41, "C3–C4": 1.46, "C3–C7": 1.51}, "bader_charge_e": -0.57, "bader_charges_e": {"C1": -0.4, "C3": -0.06, "C4": -0.26, "C7": 0.02}, "work_function_eV": {"clean": 5.02, "with_it": 4.28}, "d_band_centre_of_the_bonded_atoms_when_clean_eV": -2.44, "largest_move_of_a_slab_atom_Å": 0.14, "wavenumbers_cm-1": "80 98 129 162 217 234 296 449 492 549 619 746 835 895 980 1000 1037 1087 1247 1330 1350 1382 1424 1431 2808 2871 2928 2982 3008 3021", "poses_and_their_eV_above_it_on_the_structures_mesh": [["C to 3 Cu; C to 1 Cu (×2)", 0.0], ["C to 3 Cu; C to 1 Cu; C to 2 Cu", 0.02], ["C to 3 Cu; C to 1 Cu (×2)", 0.04]], "structure_Å": "C1 0.00 0.00 1.56; H2 0.91 0.36 2.10; C3 -1.19 0.47 2.17; C4 -2.48 -0.13 1.85; H5 -3.34 0.31 2.38; H6 -2.49 -1.23 1.97; C7 -1.16 1.55 3.22; H8 -2.00 2.26 3.07; H9 -0.22 2.12 3.20; H10 -1.29 1.11 4.22; Cu(s) 1.27 0.92 0.02; Cu(s) -1.29 0.96 0.07; Cu(s) 0.03 -1.36 0.12; Cu(s) -2.60 -1.31 0.00"}, "run_times": ["a search for a fragment's poses with the learned potential PET-MAD (74 atoms): 526 s on 16 vCPUs (Intel Xeon).", "relaxations with a learned potential, and not DFT (74 atoms): 28 s on one shared H100.", "rev-vdW-DF2 relaxation of a slab, 6 runs (64 to 74 atoms): 33 to 210 s each on 16 vCPUs (AMD EPYC, Intel Xeon).", "rev-vdW-DF2 single point on a slab, with a search for lower electronic states, 3 runs (64 to 74 atoms): 61 to 373 s each on 16 vCPUs (AMD EPYC, Intel Xeon).", "r²SCAN+rVV10 single point on a slab, with a search for lower electronic states, 2 runs (64 to 74 atoms): 156 to 428 s each on 16 vCPUs (AMD EPYC, Intel Xeon).", "optB88-vdW single point on a slab, with a search for lower electronic states, 2 runs (64 to 74 atoms): 51 to 116 s each on 16 vCPUs (AMD EPYC).", "RPBE single point on a slab, with a search for lower electronic states, 2 runs (64 to 74 atoms): 42 to 103 s each on 16 vCPUs (AMD EPYC, Intel Xeon).", "rev-vdW-DF2 force constants of an adsorbate by finite differences in the DFT code, 2 runs (74 atoms): 336 to 479 s each on 16 vCPUs (AMD EPYC)."]}